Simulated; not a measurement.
{"formula": "ZrCoZn2", "space_group": "Cmcm", "property": "relaxed structure and formation energy", "method": {"name": "r²SCAN", "program": "dft", "known_error": "On magnetic metals in our tests, it missed measured formation enthalpies by 0.08 eV per atom and volumes by 2% on average. Its competing phases and elements may have used any of our builds. Put on one zero, their energies agreed within 0.13 meV per atom in nine of ten, but about one magnetic run in fifty ended in another state."}, "notes": ["The hull is built from a list of measured and predicted phases of these elements, in the same method. Most of those were relaxed by a learned potential and then loosely by DFT, which in a few left the potential's cell as it was.", "In our tests the cohesive energies of 22 transition metals missed by 0.4 eV per atom on average, and a compound carries its elements' errors in proportion.", "The states at the Fermi level are averaged over about 0.1 eV.", "The formation energy is relative to ω-Zr (lower in r²SCAN than its usual form), ferromagnetic fcc Co (lower in r²SCAN than its usual form) and hcp Zn.", "Our list of phases has no other structure of this formula, so none was compared.", "r²SCAN puts the magnetic metals Cr, Fe and Co too low in energy beside many of their compounds, so one that has been made can seem unstable, most of all where that element is among its competing phases. In our tests, the formation energies of CoSb, Co₂P, Zr₂Co, HfCo₂, FeGe, FeSi and Cr₃Si lay about 0.1 to 0.2 eV per atom above measured ones, but those of Pt's alloys with Cr or Fe (CrPt₃, FePt, FePt₃ and Fe₃Pt) lay about as far below.", "r²SCAN can give a metal moments that are too large, or that the real one lacks, and can choose the wrong order."], "structure": {"cell": {"a": 3.985, "b": 8.839, "c": 6.865}, "sites": [["Zr", "4c", 0, 0.0713, 0.25], ["Co", "4c", 0, 0.7769, 0.25], ["Zn", "8f", 0, 0.3616, 0.057]], "relaxed_in": "r²SCAN", "before_relaxation": {"source": "a calculated one from the Alexandria database", "space_group": "Cmcm", "cell": {"a": 3.88, "b": 8.913, "c": 7.156}, "sites": [["Zr", "4c", 0, 0.0695, 0.25], ["Co", "4c", 0, 0.7771, 0.25], ["Zn", "8f", 0, 0.3594, 0.0519]]}}, "values": {"formation_energy_eV_per_atom": -0.184, "energy_above_hull_meV_per_atom": 107, "cohesive_energy_eV_per_atom": 3.52, "band_gap_eV": 0.0, "states_at_fermi_level_per_eV_per_atom": 0.7, "unenhanced_sommerfeld_coefficient_mJ_per_K2_per_mol_of_atoms": 1.66, "density_g_per_cm3": 7.72, "volume_Å3_per_atom": 15.12, "magnetic_order": "antiferromagnetic", "kind_of_order_is_decided_in_this_method": true, "net_moment_μB_per_formula_unit": 0.0, "dimensions_of_bonding": 3, "is_polar": false, "nearest_neighbours_Å": {"Co–Zn": 2.44, "Zr–Co": 2.6}, "neighbours": {"Zr": "3 Co (1 at 2.60 and 2 at 2.70 Å), 10 Zn (2 at 2.89, 4 at 2.96 and 4 at 3.03 Å) and 2 Zr at 3.66 Å", "Co": "6 Zn (2 at 2.44 and 4 at 2.51 Å) and 3 Zr (1 at 2.60 and 2 at 2.70 Å)", "Zn": "3 Co (1 at 2.44 and 2 at 2.51 Å), 4 Zn (1 at 2.57, 1 at 2.65 and 2 at 2.91 Å) and 5 Zr (1 at 2.89, 2 at 2.96 and 2 at 3.03 Å)"}, "shortest_distances_of_other_pairs_Å": {"Co–Co": 3.99}, "lowest_mixture_of_other_formulas": [{"formula": "ZrZn3", "space_group": "P6_3/mmc", "share_of_atoms": 0.522, "formation_energy_eV_per_atom": -0.322, "structure_is_from": "the Materials Project"}, {"formula": "Zr6Co23", "space_group": "Fm-3m", "share_of_atoms": 0.315, "formation_energy_eV_per_atom": -0.195, "structure_is_from": "the Materials Project"}, {"formula": "ZrZn2", "space_group": "Fd-3m", "share_of_atoms": 0.163, "formation_energy_eV_per_atom": -0.374, "structure_is_from": "the Materials Project"}], "energy_above_that_mixture_meV_per_atom": 107}, "notes_on_the_results": {"notes": ["DFT reaches this structure both by itself and after a learned potential has taken the relaxation's first steps. No distortion of lower symmetry was looked for, except any that an order of spins or orbitals brings, so the crystal may be unstable against one."]}, "run_times": {"relaxation_and_ground_state": ["The learned potential PET-OMat, first guess at the structure, which DFT may not use (8 atoms): 9 s on 4 vCPUs (AMD EPYC).", "r²SCAN single point, 19 runs (8 atoms): from 15 s (400 k-points, light settings) to 70 s (400 k-points, spin-polarised, light settings) on 4 vCPUs (Intel Xeon), summing to 8.3 min.", "r²SCAN single point, 23 runs (spin-polarised): from 11 s (16 atoms, 200 k-points, light settings) to 59 s (32 atoms, 90 k-points, light settings) on 16 vCPUs (Intel Xeon), summing to 11 min.", "r²SCAN relaxation, 8 runs: from 13 s (8 atoms, 400 k-points, spin-polarised, 6 steps) to 36 s (16 atoms, 168 k-points, spin-polarised, 6 steps) on 16 vCPUs, summing to 3.0 min.", "r²SCAN single point with band energies (16 atoms, 400 k-points, bands at 186 k-points, spin-polarised): 1.8 min on 16 vCPUs (Intel Xeon).", "Together these used 4.7 vCPU-hours."]}}